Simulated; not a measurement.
{"formula": "ErMn4Al8", "space_group": "I4/mmm", "property": "surface energy and work function", "of": {"face": "(1 0 0)", "terminations": ["Al, with Al at 0.55 Å and 4 Mn at 0.81 Å beneath it as cut", "ErAl4, with Al at 1.41 Å beneath it as cut"]}, "method": {"name": "r²SCAN on a slab", "program": "our DFT code", "known_error": "In our r²SCAN tests on four faces of Fe and Ni, work functions were 0.25 to 1.0 eV too low, and Fe's mean surface energy matched measurement; other magnets' are untested."}, "notes": ["The slab was started in the crystal's magnetic order, and no other was tried at the face.", "The surface stress is rough: in our test on one face of a metal, it went from 0.8 to 1.9 N/m with the mesh and the thickness.", "The moments are sizes, for each element's outermost atoms, however deep those lie. Each is within a sphere whose radius is about 0.4 of its atom's shortest bond, so a change in that bond at the face changes the value by that alone.", "The cut breaks 24.4 Al–Al (2.76 to 3.22 Å), 17.8 Mn–Al (2.57 to 2.68 Å), 8.9 Er–Mn (3.38 Å) and 6.7 Er–Al (3.03 to 3.20 Å) bonds per nm², for the two new faces together.", "The slab's two sides differ, so its energy and stress are their means, and any pair of numbers is in the order of the terminations.", "The slab is bare and stoichiometric. A learned potential (PET-OMat) chose its cut and starting positions, from which r²SCAN relaxed it, with its middle held. A reconstruction may have been missed, and no other thickness was tried.", "The remaining notes are on the crystal's structure and ground state.", "Er is calculated as trivalent, with its 4f electrons held in the core, so their moment and levels are left out. Its PAW file is pslibrary's, regenerated with an added f projector that was set by agreement with VASP.", "A non-collinear magnetic order, of which none was calculated, may be lower.", "r²SCAN can give a metal moments that are too large, or that the real one lacks, and can choose the wrong order."], "caution": "The crystal's structure or ground state is in some doubt; see the notes after the results.", "structure": {"cell": {"a": 8.864, "c": 5.077}, "sites": [["Er", "2a", 0, 0, 0], ["Mn", "8f", 0.25, 0.25, 0.25], ["Al", "8i", 0.3414, 0, 0], ["Al", "8j", 0.2795, 0.5, 0]], "relaxed_in": "r²SCAN", "starting_structure": "a calculated one from the Materials Project", "slab": {"atoms": 52, "thickness_A": 17.7, "surface_cell": {"a": 5.08, "b": 8.86, "gamma": 90.0}}}, "values": {"mean_surface_energy_J_per_m2": 1.58, "work_function_eV": [4.46, 4.26], "mean_tensile_surface_stress_averaged_over_directions_N_per_m": 0.3, "outer_atoms_move_out_from_slab_middle_A": [{"Al": -0.07}, {"Er": -0.12, "Al": 0.03}], "moment_within_spheres_of_topmost_atoms_μB": [{"Mn": 3.3}, {"Mn": 2.88}], "their_moment_within_spheres_in_the_crystal_μB": [{"Mn": 2.71}, {"Mn": 2.71}]}, "ground_state": {"method": "r²SCAN", "program": "our DFT code", "energy_above_hull_meV_per_atom": 0, "magnetic_order_without_4f_moments": "antiferromagnetic"}, "notes_on_the_results": {"notes": ["The remaining notes are on the crystal's structure and ground state.", "Against the structure on which the magnetic orders were first compared, the lowest one's relaxation strains the crystal by up to 2.4% and shifts atoms by up to 0.04 Å."]}, "run_times": {"this_property": ["The learned potential PET-OMat, first guess at the structure, which DFT may not use (26 atoms): 12 s on 4 vCPUs (AMD EPYC).", "The learned potential PET-OMat, screening and relaxations of candidate slabs, 4 runs: from 36 s (at most 96 atoms, 1 face) to 3.5 min (at most 191 atoms, 6 faces) on 16 vCPUs (AMD EPYC), summing to 7.0 min.", "Our DFT code, r²SCAN relaxation in a fixed cell, 5 runs (spin-polarised, cell with vacuum): from 1.9 min (52 atoms, 24 k-points, 5 steps) to 6.9 min (78 atoms, 20 k-points, 5 steps) on 16 vCPUs (AMD EPYC), summing to 20 min.", "Our DFT code, r²SCAN single point, 8 runs (spin-polarised): from 62 s (26 atoms, 616 k-points) to 11 min (78 atoms, 42 k-points, cell with vacuum) on 16 vCPUs (AMD EPYC), summing to 28 min.", "Together these used 15 vCPU-hours.", "These runs were for 5 cuts of its faces together."]}}